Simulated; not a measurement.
{"formula": "SnBSe3", "space_group": "P1", "property": "refractive index and optical absorption", "method": {"name": "r²SCAN+rVV10 by independent particles, moved to HSE06's gap, without excitons, local fields, phonons or spin–orbit coupling", "program": "dft", "known_error": "In our tests on 54 crystals with direct gaps over 1.2 eV, it missed the refractive index measured below the gap by 3% on average, while Abbe numbers were about a quarter too high, and absorption near the edge was often only half the measured."}, "notes": ["The onsets share the error of HSE06's gap. In our tests on 150 semiconductors to which it gave 1 to 4 eV, HSE06 missed the measured gap by 0.3 eV on average, and was up to about 1 eV too narrow in ionic ones.", "Coordinates of k are in the reciprocal axes of the conventional cell."], "caution": "The crystal's structure or ground state is in some doubt; see the notes after the results.", "values": {"refractive_index_at_long_wavelengths": 3.06, "electronic_permittivity": 9.47, "refractive_index_at_589_nm": 3.6, "refractive_index_at_589_nm_by_polarisation": {"at 42° from c": 3.29, "at 6° from a": 3.72, "at 21° from b": 3.55}, "birefringence_at_long_wavelengths": 0.828, "birefringence_at_589_nm": 0.426, "abbe_number": null, "onset_of_direct_absorption_at_1_per_μm_eV": 1.71, "onset_above_band_gap_eV": 0.41, "onset_of_direct_absorption_at_10_per_μm_eV": 1.92, "direct_absorption_at_589_nm_per_μm": 24, "efficiency_of_an_ideal_solar_cell_0.5_μm_thick_by_direct_absorption_percent": 20.3}, "structure": {"cell": {"a": 6.45, "b": 6.725, "c": 6.816, "alpha": 97.11, "beta": 115.79, "gamma": 105.38}, "sites": [["Sn", "1a", 0, 0, 0], ["Sn", "1a", 0.4693, 0.5742, 0.3275], ["B", "1a", 0.3356, 0.3229, 0.8059], ["B", "1a", 0.8563, 0.3913, 0.7719], ["Se", "1a", 0.0042, 0.6631, 0.6865], ["Se", "1a", 0.4182, 0.654, 0.8976], ["Se", "1a", 0.4679, 0.2164, 0.0933], ["Se", "1a", 0.4722, 0.2446, 0.5972], ["Se", "1a", 0.9563, 0.1648, 0.6336], ["Se", "1a", 0.9803, 0.4548, 0.1128]], "relaxed_in": "r²SCAN+rVV10", "starting_structure": "a calculated one from the Alexandria database"}, "ground_state": {"method": "r²SCAN+rVV10", "program": "dft", "energy_above_hull_meV_per_atom": 121, "magnetic_order": "none"}, "notes_on_the_results": {"notes": ["Every transition is moved up by 0.43 eV, which makes the least direct gap 1.71 eV, as in HSE06. The band gap in HSE06 is 1.30 eV, and without phonons nothing is absorbed between the two.", "The transition across r²SCAN+rVV10's least direct gap, at the zone-boundary point k = (0, 0.5, 0), is allowed: its Kane energy 2|p|²/m is 1.39 eV, as a mean over polarisations.", "Some polarisation reaches 1 per μm at 1.71 eV, and at 1.93 eV all of them do, a spread of 0.22 eV. The first polarisation lies nearly perpendicular to the bc plane and the last at 44° from b, 84° apart.", "Up to 9 eV, the mean ε₂, smoothed by 0.1 eV, has peaks of 8.3 at 2.1 eV and 11 at 5.0 eV.", "Light of 589 nm lies above the direct gap, so the index there is the real part of a complex one, which we haven't tested and which can change fast with the wavelength. The mean index doesn't rise from 656 nm to 486, where it is 3.89 and 3.18, so it has no Abbe number.", "The mean indices, the absorption, its onsets and the efficiency are from n and k averaged over the three principal polarisations, whose permittivities are the eigenvalues of the complex tensor. The electronic permittivity is the mean of those eigenvalues in the static limit, and so needn't be the mean index squared. At 589 nm the three polarisations have indices of 3.12, 3.47 and 4.22, and coefficients 4πk/λ of 3.0, 9.6 and 59 per μm. The principal polarisations aren't all linear here, so their indices differ from those of linear ones, which give the birefringence. The onsets that are given for single polarisations are for linear ones, which needn't be these. Where the polarisations differ much, a real film or powder can be far from their mean, depending on its grains' size and orientation.", "Sunlight (AM1.5G) offers 35.7 mA/cm² above the band gap of 1.30 eV, of which a film 500 nm thick on a mirror, with no reflection at its front, absorbs 22.1 by direct transitions. With only the radiative loss of a perfect absorber with that gap, a film's efficiency would be 20.3%. With so indirect a gap a real film also absorbs with a phonon's help, as silicon does, and could be far more efficient.", "The remaining notes are on the crystal's structure and ground state.", "At its size, the gap in r²SCAN+rVV10 is typically 20 to 40% too narrow, by our tests, and can be under half the real one."]}, "run_times": {"this_property": ["HSE06 single point with band energies (10 atoms, 72 k-points, bands at 9 k-points): 41 s on 16 vCPUs (AMD EPYC).", "r²SCAN+rVV10 single point with independent-particle optics (10 atoms, 150 k-points, 111 bands, k·p interpolation between the k-points): 42 s on 16 vCPUs (AMD EPYC).", "r²SCAN+rVV10 single point with independent-particle optics (10 atoms, 150 k-points, 1 k-point for the optics, 16 empty bands): 32 s on 16 vCPUs (AMD EPYC).", "Together these used 31 vCPU-minutes."]}}